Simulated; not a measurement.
{"formula": "CeAgAl3", "space_group": "I4mm", "property": "electric field gradients and quadrupole couplings", "method": {"name": "r²SCAN", "program": "dft", "known_error": "In our tests on 74 crystals, none a known magnet or with a U, 83 quadrupole couplings lay typically 10% from the measured ones, but small ones can be far off, and in four salts with nearly degenerate d orbitals Fe's Mössbauer splittings were mostly 1.6 to 3 times too large."}, "notes": ["The gradients are for atoms at rest. Vzz is the tensor's principal value of largest size. A coupling is the size of eQVzz/h, for the isotope's tabulated quadrupole moment Q (Stone, IAEA, INDC(NDS)-0833, 2021). A site's number counts its element's sites in the structure's order.", "Spin–orbit coupling is left out, which can move the gradients at and beside Ce. In our tests it moved some heavy elements' by next to nothing, and Bi's in Bi₂Se₃ by over half.", "The gradients are those of the magnetic state, whose order, uneven filling of the orbitals or slight distortion can give a site a gradient or an asymmetry that the structure's symmetry forbids. Where it makes a site's atoms differ, the largest is given. An NQR line leaves out the hyperfine field of that order, which would split it.", "The remaining notes are on the crystal's structure and ground state.", "r²SCAN leaves the 4f electron of trivalent Ce at the Fermi level, which can make an insulator a metal. A partly filled 4f shell has several states in r²SCAN, and a calculation can end in one that is up to 0.1 eV per atom above the lowest.", "r²SCAN can give a metal moments that are too large, or that the real one lacks, and can choose the wrong order."], "caution": "Some of these results are doubtful; see the notes after them.", "structure": {"cell": {"a": 4.303, "c": 11.121}, "sites": [["Ce", "2a", 0, 0, 0], ["Ag", "2a", 0, 0, 0.3648], ["Al", "2a", 0, 0, 0.5914], ["Al", "4b", 0, 0.5, 0.2366]], "relaxed_in": "r²SCAN", "starting_structure": "a calculated one from the Materials Project"}, "values": {"sites": {"Ce": {"Vzz_1e21_V_per_m2": null}, "Ag": {"Vzz_1e21_V_per_m2": -1.08, "asymmetry": 0.05}, "Al1": {"Vzz_1e21_V_per_m2": -0.31, "asymmetry": 0.03, "Vzz_axis": "along c (towards a neighbouring Ag)", "isotope": "27Al", "quadrupole_coupling_size_MHz": 1.11, "highest_NQR_line_MHz": 0.334}, "Al2": {"Vzz_1e21_V_per_m2": -1.67, "asymmetry": 0.78, "Vzz_axis": "along c", "isotope": "27Al", "quadrupole_coupling_size_MHz": 5.93, "highest_NQR_line_MHz": 1.63}}}, "ground_state": {"method": "r²SCAN", "program": "dft", "energy_above_hull_meV_per_atom": 0, "magnetic_order": "antiferromagnetic", "kind_of_order_is_decided_in_this_method": false}, "notes_on_the_results": {"notes": ["In 10²¹ V/m², Vzz comes out as +6.31 (asymmetry 0.01) at Ce. That isn't given as a value, since the f shell may be partly filled, and this calculation can't be relied on for which of its orbitals are filled.", "At Al1, a coarser mesh of k-points changes the gradient by 6%.", "By Löwdin's projections, Al1's p orbital along the axis of Vzz holds 0.82 electrons, and the two across it 0.75 each on average; Al2's p orbital along the axis of Vzz holds 0.88 electrons, and the two across it 0.72 each on average. These counts move charge from anions to cations, so they compare only between sites with like neighbours, and to about 0.03 electron. In our tests an imbalance of under 0.2 electron followed the gradient poorly.", "At Ag, a coarser mesh of k-points may change the gradient by up to a quarter, or by 0.04 × 10²¹ V/m² where it is small.", "The remaining notes are on the crystal's structure and ground state.", "Learned potentials relaxed some other structures of this formula and put them higher, and DFT didn't calculate them, so one may still be lower.", "The magnetic order is undecided, since the lowest states are too close to rank with confidence."]}, "run_times": {"this_property": ["r²SCAN single point with electric field gradients, 2 runs (10 atoms, spin-polarised): 1.9 min (972 k-points) and 4.7 min (1,890 k-points) on 16 vCPUs (Intel Xeon).", "r²SCAN single point (10 atoms, 432 k-points, spin-polarised): 65 s on 16 vCPUs (Intel Xeon).", "Together these used 2.1 vCPU-hours."]}}